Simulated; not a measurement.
{"fragment": "HCHO", "formula": "CH2O", "covered_by": "CH*, 4 in the cell, or 3.9 a nm²", "face": "Ir(111)", "about": "Part of a network of reactions for the thermal atomic layer deposition of Ir on itself. The slab was cut from the crystal at rev-vdW-DF2's lattice (a = 3.859 Å), and is 11.1 Å thick, with its lowest 67% of atoms held. In rev-vdW-DF2's tests of this slab with Cl, CO and an adatom, a finer k-mesh than the energies' moved an energy of adsorption by up to 0.02 eV (1.0%), a wider cell (where the site was the same) by 0.05 eV (2.3%), and more held layers by 0.06 eV (2.9%), where the percentages are of those energies' mean size.", "method": "Plane-wave PAW DFT in our DFT code. rev-vdW-DF2 made the structures and vibrations, from starts that learned potentials proposed, and r²SCAN+rVV10, optB88-vdW and RPBE are single points on those structures. optB88-vdW is close kin to rev-vdW-DF2, so their agreement shows little. RPBE has no dispersion, so it binds large fragments too weakly, to the slab and to each other. A star marks what is adsorbed. Energies are electronic, with no zero-point energy unless they say so. PET-MAD ran with D3 dispersion. The slab is Ir96, with its lowest 64 atoms held, in a cell of 1.03 nm² by 27.5 Å, with a dipole correction. Its k-mesh is 2×2 shifted for structures and 3×3 shifted for energies, which are extrapolated from a Gaussian smearing of 0.2 eV. Each energy had a search for lower electronic states. rev-vdW-DF2's also tested for a magnet, and the other methods have spin only where it found one. In a bond or a structure the slab's atoms are marked (s) and the layer's (l), and z is from the slab's highest atom under the layer alone. Atoms count as bonded within 1.22 times the sum of their covalent radii plus 0.1 Å, and hollows of different stacking aren't told apart. Wavenumbers are with the slab held still, so by the reduced mass the stretch of a bond to one of its atoms is too low, by up to about half where that atom is much the lighter. The layer is held still too, so the stretch of a heavy atom's bond to one of its light atoms can be several times too low. The layer's copies are spectators, and whatever the equation names is added to them. Every structure has that same count, which stay whole on the slab but are arranged anew, and its energy is taken against the layer alone, as its own search arranged it, which needn't be the lowest way. What is added can squeeze the spectators into the rest of a small cell, which can cost more than on a wide face at this coverage. Only a metal atom that is added, bare or in a complex, may bond to spectators, and not if one of its ligands is their like. Any other bond to one counts as another species, and so as another step. Whether such a layer would form, or last at a process's temperature, isn't tested here.", "the_layer_alone_in_rev-vdW-DF2": {"copies_by_their_bonds": {"C to 3 Ir": 4}}, "known_errors": ["Against 9 binding energies of H, O and small molecules on Ru, Rh and Ir, derived from measurements, the mean absolute error was 0.33 eV (29% of the mean size) in rev-vdW-DF2, 0.49 (43%) in r²SCAN+rVV10, 0.33 (29%) in optB88-vdW and 0.29 (25%) in RPBE. In rev-vdW-DF2, all of them were too strong. RPBE's error is mostly that of NH₃ and two alkanes, which it binds too weakly or not at all. In rev-vdW-DF2, 7 differences between them of over 0.2 eV (0.61 on average) were 25% off, and 100% had the right sign. So rev-vdW-DF2 missed our pass mark (0.2 eV and 25%, with differences under 50% off and 85% right in sign). Trends between faces are barely tested. No measured case had a halogen, a precursor or a large ligand, or was on Mo or a compound.", "That check is of clean faces. Among spectators only two values were checked, water's binding among O on Ru and CO's barrier to burning among O on Rh (with 0.44 of a layer, against the measured 0.5), and the mean absolute error was 0.18 eV (20% of the mean size) in rev-vdW-DF2, 0.33 (37%) in r²SCAN+rVV10, 0.18 (21%) in optB88-vdW and 0.27 (30%) in RPBE. These are too few for a pass.", "A lower arrangement may exist. A fragment that is no step's reactant has seldom had such a start.", "Of 161 random states and tops on covered faces, a search twice as long from another seed found one lower by over 0.1 eV for 29 (18%), by 1.12 eV at most, and only a higher one for 25. It found one for 1 of the 2 that had none.", "In 14 random cases with no spin in the narrower cells, VASP's r²SCAN+rVV10 gave the saddles' heights over their two ends within 0.008 eV of this program's on average (1.0% of their mean size), and 0.04 eV at worst."], "search": "The learned potential PET-MAD relaxed 72 starts, and then 32 changes to the lowest. Another learned potential relaxed the lowest again. DFT relaxed 5 of the proposed structures.", "reaction": "HCHO(g) → HCHO*", "its_energy_eV": {"covered": {"rev-vdW-DF2": -0.85, "r²SCAN+rVV10": -1.08, "optB88-vdW": -0.83, "RPBE": -0.05, "range": "1.03 eV, 147% of their mean size (0.25 eV without RPBE)", "signs": "agree"}, "clean": {"rev-vdW-DF2": -1.08, "r²SCAN+rVV10": -1.33, "optB88-vdW": -1.03, "RPBE": -0.27}}, "rise_from_the_clean_face_eV": {"rev-vdW-DF2": 0.22, "r²SCAN+rVV10": 0.25, "optB88-vdW": 0.2, "RPBE": 0.21, "range": "0.05 eV, 23% of their mean size (0.05 eV without RPBE)", "signs": "agree"}, "in_rev-vdW-DF2": {"bonded": "C to 1 Ir; O to 1 Ir", "bonded_on_the_clean_face": "C to 1 Ir; O to 2 Ir", "bonds_to_the_slab_Å": {"C1–Ir(s)": [2.16], "O4–Ir(s)": [2.0]}, "own_bonds_Å": {"C1–H2": 1.11, "C1–H3": 1.1, "C1–O4": 1.38}, "bader_charge_e": -0.43, "bader_charges_e": {"C1": 0.45, "H2": 0.03, "H3": 0.02, "O4": -0.94}, "work_function_eV": {"the_layer_alone": 4.89, "with_it": 4.87}, "wavenumbers_cm-1": "147 162 245 424 568 694 970 1132 1165 1401 2870 2933", "to_the_nearest_spectators_Å": ["C1–C(l) 2.77", "O4–C(l) 3.28", "H2–C(l) 3.39"], "structure_Å": "C1 0.00 0.00 2.12; H2 0.97 0.16 2.62; H3 -0.62 -0.74 2.66; O4 -0.69 1.18 1.95; Ir(s) 0.47 -0.84 0.18; Ir(s) -0.84 1.47 -0.02; C(l) 0.48 -2.59 1.25; C(l) -3.62 -0.08 1.19; C(l) 3.21 2.28 1.21"}, "doubts": ["Some of these results are doubtful; see the notes after them."], "notes_on_the_results": {"doubts": ["In rev-vdW-DF2 1 of 3 starts of HCHO* on the clean face didn't stay as they were. The lowest of those became HCO* + H*, 0.55 eV below the given state, which may be short-lived."]}, "run_times": ["a search for a fragment's layers with the learned potential PET-MAD (136 atoms): 1,180 s on 16 vCPUs (AMD EPYC).", "anneals by molecular dynamics, and relaxations with a learned potential, and not DFT (104 atoms): 106 s on one shared H100.", "relaxations with a learned potential, and not DFT, 2 runs (104 to 108 atoms): 1 s each on one shared H100.", "rev-vdW-DF2 relaxation of a slab in our DFT code, 9 runs (104 to 108 atoms): 71 to 362 s each on 16 vCPUs (AMD EPYC, Intel Xeon).", "rev-vdW-DF2 single point on a slab in our DFT code, with a search for lower electronic states, 4 runs (104 to 108 atoms): 42 to 923 s each on 16 vCPUs (AMD EPYC, Intel Xeon).", "a search for a fragment's poses with the learned potential PET-MAD (100 atoms): 155 s on 16 vCPUs (AMD EPYC).", "a search for a fragment's poses among spectators with the learned potential PET-MAD (108 atoms): 878 s on 16 vCPUs (Intel Xeon).", "r²SCAN+rVV10 single point on a slab in our DFT code, with a search for lower electronic states, 2 runs (104 to 108 atoms): 216 to 326 s each on 16 vCPUs (AMD EPYC, Intel Xeon).", "optB88-vdW single point on a slab in our DFT code, with a search for lower electronic states, 2 runs (104 to 108 atoms): 81 to 134 s each on 16 vCPUs (AMD EPYC, Intel Xeon).", "RPBE single point on a slab in our DFT code, with a search for lower electronic states, 2 runs (104 to 108 atoms): 54 to 214 s each on 16 vCPUs (AMD EPYC, Intel Xeon).", "rev-vdW-DF2 force constants of an adsorbate by finite differences in our DFT code (108 atoms): 754 s on 16 vCPUs (Intel Xeon)."]}